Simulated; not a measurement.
{"step": "Si• + H₂ → Si–H + H", "site": "a dangling bond on Si, backed by two N and one O", "place": "4.1 Å into the amorphous Si₄O₅N₂ from interface 1, Si(001) under Si₄O₅N₂", "stack": "Si₄O₅N₂ on Si(001)", "series": ["a molecule that passivates one dangling bond and frees an H atom (at H148, a dangling bond on Si, backed by two N and one O) in a stack of Si₄O₅N₂ on Si(001), by the molecule", "the step X• + H₂ → X–H + H (X is the site's own atom), at the dangling bonds in a stack of Si₄O₅N₂ on Si(001)"], "model": "The clean cell has 236 atoms and is 11.5 × 11.5 Å in the plane. It repeats 18 Å of Si and 11 Å of amorphous Si₄O₅N₂, with no vacuum. In the plane the Si has r²SCAN's lattice constant (a = 5.444 Å). The film is one small, fully bonded network of about 2.4 g/cm³, which stands in for the glass. The channel's atoms with one, two and three bonds to O or N number 4, 4 and 1 at interface 1, and 4, 5 and 3 at interface 2. The cell is one of 48 networks that were annealed by switching bonds under a model of springs, with six H atoms on chosen sorts of site. The learned potential PET-MAD relaxed the lowest, and r²SCAN chose among eight for a low energy, a clean gap, a small field in the channel and a usual density. The cell was aged until 47 anneals and pushes with PET-MAD proposed nothing that r²SCAN put 0.01 eV lower. r²SCAN then relaxed its atoms and its period. A real interface has many local structures, and this is only one.", "method": "Plane-wave PAW DFT in our DFT code, with waves that fade out about a cutoff of 510 eV and end at 561, the one k-point (¼, ¼, ¼) and 0.01 eV of Gaussian smearing. A model of springs sketched routes for this step, with its possible partners and the sides from which they meet. A learned potential followed those, and proposed 4 routes. The meta-GGA r²SCAN took a single point at each one's top, and relaxed the ends of each, with all atoms free in a fixed lattice. It ran a climbing-image nudged elastic band of five inner images on 2 of them, and the one with about the lowest top is given, with a preference for the named bonds and for low ends. The screened hybrid HSE06 then relaxed that route's ends and band again. The values in the double range-separated hybrid HISS and the long-range corrected hybrid LC-ωPBE are single points on HSE06's structures. The values in r²SCAN+rVV10 and the GGA RPBE are single points on r²SCAN's structures. The periodic images of each stage's fitted dipole are removed by this study's own model of layered dielectrics. Every functional's start, top and end were solved with a search for lower electronic states. This is one step at one site of one model, and another mechanism can be lower. The energies have no vibrations, tunnelling or temperature.", "known_errors": "Against 10 measured activation energies of H₂'s reaction with dangling bonds and of the H's loss, with zero-point terms, HSE06 was 0.35 eV off on average (16% of their size). That missed our marks, but beat predicting no change between like cases. The others' mean misses were: HISS 0.36 eV (17%), r²SCAN 0.39 eV (18%). At the Si and Ge of a channel, its barriers counted from H₂ in the gas were on average 0.33 eV too low (21%), and its energies to free an H atom 0.48 eV too high (18%). Some of the measured barriers count from H₂ dissolved in the oxide, which could move that first error by 0.1 eV (6%) either way. Those are all in Si, SiGe, SiC or SiO₂, and no other material's, passivant's or step's energy was checked. In 162 cases drawn at random, a wider search from another seed found a top over 0.1 eV lower in r²SCAN for 11, by up to 1.05 eV (65% of its barrier). In 124 cases, VASP's r²SCAN barrier on the same structures differed by 0.01 eV on average (0.9%). A site alone was relaxed once from the clean stack's structure, with no search for lower forms. ", "notes": ["In r²SCAN another route's start, with the reactants placed otherwise, lies 0.92 eV under this one's, so the barrier from there is that much higher."], "conventions": "The reaction energy is the end's less the start's. Each is this route's own local minimum, with the reactants or the products side by side, and their lowest form can lie well under it. Atoms keep their numbers in the clean stack, but for added ones and the site's own H, which follow those, and z runs across the layers. Each near atom is given in one periodic image, so a bond may cross the cell's edge. An IAO charge is an atom's charge in our DFT code's intrinsic atomic orbitals.", "bonds_in_HSE06": {"broken": ["H237–H238"], "formed": ["Si147–H237"]}, "barrier_eV": {"HSE06": 0.76, "HISS": 0.77}, "reverse_barrier_eV": {"HSE06": 0.2, "HISS": 0.29}, "reaction_energy_eV": {"HSE06": 0.56, "HISS": 0.48}, "agreement_of_the_functionals": {"spread_of_the_barrier": "0.11 eV, or 14% of HSE06's barrier", "all_give_the_reaction_energy_one_sign": true}, "paths": {"HSE06": {"distance_along_it_angstrom": [0.0, 0.92, 1.72, 2.62, 3.43, 4.1, 4.67], "uncorrected_energy_eV": [0.0, 0.03, 0.09, 0.33, 0.76, 0.59, 0.56], "lengths_angstrom": {"Si147–H237": [2.85, 2.57, 2.42, 2.03, 1.55, 1.47, 1.47], "H237–H238": [0.74, 0.74, 0.75, 0.77, 1.14, 2.04, 2.59]}}}, "rates": {"about": "Estimates as (kT/h) exp(−barrier/kT), with any zero-point term above, and with no entropy or tunnelling. They are for atoms that already lie as at that end, so the supply of a reactant isn't in them. A barrier under 0.15 eV has none, nor has a path with no top between its ends, or an end that is held or that lies over a dip. The isotope ratio is from the harmonic partition functions of the modes above. An error of 0.1 eV is a factor of 18 at 125 °C, and of 6 at 400 °C.", "forward at 125 °C": {"log10_per_second": {"HSE06": 4.5, "HISS": 4.4}, "spread_in_decades": 1.4, "rate_over_that_with_D_for_every_moving_H": 3.9}, "forward at 400 °C": {"log10_per_second": {"HSE06": 8.2, "HISS": 8.1}, "spread_in_decades": 0.9, "rate_over_that_with_D_for_every_moving_H": 2.7}, "reverse at 125 °C": {"log10_per_second": {"HSE06": 10.7, "HISS": 9.6}, "spread_in_decades": 1.4, "rate_over_that_with_D_for_every_moving_H": 1.7}, "reverse at 400 °C": {"log10_per_second": {"HSE06": 11.8, "HISS": 11.2}, "spread_in_decades": 0.8, "rate_over_that_with_D_for_every_moving_H": 1.6}}, "electrons_in_HSE06": {"gap of Si, eV": 1.13, "start": {"iao_charges": {"H237": -0.01, "H238": 0.02, "Si147": 1.2}, "hirshfeld_spins": {"Si147": 0.57, "O186": 0.09, "N132": 0.09}, "localised orbitals over the valence edge of Si": [{"eV": -0.27, "spin": "up", "filling": 1.0, "largest_shares": {"Si147": 0.43, "N132": 0.1, "O186": 0.08}}]}, "top": {"iao_charges": {"H237": -0.1, "H238": -0.09, "Si147": 1.39}, "hirshfeld_spins": {"H238": 0.41, "Si147": 0.22, "H237": 0.11}, "localised orbitals over the valence edge of Si": [{"eV": -0.5, "spin": "up", "filling": 1.0, "largest_shares": {"H238": 0.24, "H237": 0.13, "Si147": 0.07}}, {"eV": -0.45, "spin": "up", "filling": 1.0, "largest_shares": {"H238": 0.16, "H237": 0.09, "Si147": 0.04}}]}, "end": {"iao_charges": {"H237": -0.19, "H238": 0.02, "Si147": 1.39}, "hirshfeld_spins": {"H238": 0.76}}}, "ends_in_HSE06": {"start": [{"atom": "H237", "bonds_angstrom": {"H238": 0.743}}, {"atom": "H238", "bonds_angstrom": {"H237": 0.743}}, {"atom": "Si147", "bonds_angstrom": {"O186": 1.642, "N140": 1.724, "N132": 1.824}, "bond_angles_degrees": [87.2, 113.4, 135.6]}], "end": [{"atom": "H237", "bonds_angstrom": {"Si147": 1.465}}, {"atom": "H238", "bonds_angstrom": {}}, {"atom": "Si147", "bonds_angstrom": {"H237": 1.465, "O186": 1.632, "N140": 1.719, "N132": 1.802}, "bond_angles_degrees": [87.9, 103.0, 104.1, 112.2, 115.4, 133.4]}]}, "near_atoms_in_HSE06_angstrom": {"start": {"H238": [-0.68, 1.1, 0.63], "H237": [-0.07, 1.07, 1.05], "Si147": [2.16, -0.02, -0.35], "N134": [-0.68, -0.16, -2.49], "O186": [2.32, 0.37, 1.23], "O209": [0.79, -1.69, 1.87], "N132": [1.76, 0.88, -1.88], "Si180": [0.19, 1.39, -2.42], "Si155": [-0.71, -2.32, 1.71], "O200": [-1.68, -1.13, 2.19], "O191": [-0.4, 2.66, -1.49], "O212": [-1.18, -2.84, 0.22], "Si183": [1.88, -0.63, 2.48], "H144": [-0.49, 3.1, 1.31], "O192": [-3.13, 0.77, 1.15], "Si118": [0.12, -1.7, -3.07], "O202": [-3.12, 0.83, -1.52], "Si152": [-2.79, -0.01, 2.52], "N139": [1.83, -1.75, -2.78], "N140": [3.65, -0.47, -1.11], "Si163": [2.81, -0.33, -2.64], "O216": [1.33, 0.29, 3.68], "N143": [-0.87, 3.84, 1.88], "O210": [-2.26, 1.11, 3.55], "Si167": [5.32, -0.47, -1.21]}, "top, those over 0.1 Å from the start": {"H238": [0.0, 0.0, 0.0], "H237": [0.82, -0.74, -0.26]}, "end, those over 0.1 Å from the start": {"H238": [-0.4, 0.75, 0.4], "H237": [1.19, -1.15, -0.35]}}, "run_times": ["r²SCAN relaxation in our DFT code (236 atoms): 60 s on 16 vCPUs (AMD EPYC).", "r²SCAN single point with a search for lower states in our DFT code, 5 runs (235 to 237 atoms): 93 to 466 s each on 16 vCPUs (AMD EPYC, Intel Xeon).", "sketches of the reaction's routes from a model of springs: 4 s on 2 vCPUs (AMD EPYC).", "searches for saddles and their ends with a learned potential, and not DFT (237 atoms): 49 s on one shared H100.", "r²SCAN single point in our DFT code, 4 runs (237 atoms): 58 to 128 s each on 16 vCPUs (AMD EPYC, Intel Xeon).", "r²SCAN relaxation of a reaction's end in our DFT code, 9 runs (235 to 237 atoms): 189 to 405 s each on 16 vCPUs (AMD EPYC, Intel Xeon).", "r²SCAN elastic band in our DFT code, 2 runs (237 atoms): 2,960 to 3,504 s each on 16 vCPUs (Intel Xeon).", "HSE06 relaxation in our DFT code (236 atoms): 245 s on 16 vCPUs (AMD EPYC).", "HSE06 single point with a search for lower states in our DFT code, 5 runs (235 to 237 atoms): 29 to 58 s each on one H200.", "HSE06 relaxation of a reaction's end in our DFT code, 3 runs (235 to 237 atoms): 20 to 29 s each on one H200.", "HSE06 elastic band in our DFT code (237 atoms): 181 s on one H200.", "HISS single point with a search for lower states in our DFT code, 5 runs (235 to 237 atoms): 42 to 78 s each on one H200.", "RPBE single point with a search for lower states in our DFT code, 5 runs (235 to 237 atoms): 75 to 209 s each on 16 vCPUs (AMD EPYC, Intel Xeon).", "r²SCAN+rVV10 single point with a search for lower states in our DFT code, 5 runs (235 to 237 atoms): 131 to 338 s each on 16 vCPUs (AMD EPYC, Intel Xeon).", "LC-ωPBE single point with a search for lower states in our DFT code, 4 runs (235 to 237 atoms): 54 to 110 s each on one H200.", "LC-ωPBE single point with a search for lower states in our DFT code (236 atoms): 68 s on one H100.", "r²SCAN displacements of hydrogen in our DFT code, 3 runs (237 atoms): 470 to 897 s each on 16 vCPUs (AMD EPYC, Intel Xeon)."]}